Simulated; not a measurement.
{"formula": "NdMn3V4O12", "space_group": "R-3", "property": "band gap", "method": {"name": "HSE06, without phonons or spin–orbit coupling", "program": "our DFT code", "known_error": "In our tests on 44 magnetic insulators of 3d metals, HSE06 missed the measured gap, mostly an edge of absorption, by 0.7 eV on average, and was usually too wide."}, "notes": ["Real 4f levels can lie within the gap, and absorb light below it.", "HSE06 can hold up moments and open a false gap in a compound that is really a metal, as many with one d electron or a mixed valence are.", "Coordinates of k are in the reciprocal axes of the conventional cell.", "The remaining notes are on the crystal's structure and ground state.", "The crystal's structure is within 0.1 Å of space group Im-3.", "Nd is calculated as trivalent, with its 4f electrons held in the core, so their moment and levels are left out. Its PAW file is pslibrary's, regenerated with an added f projector that was set by agreement with VASP.", "r²SCAN+U can choose the wrong magnetic order, or give one to a crystal that really has none.", "With a U, an order of the d orbitals can distort a crystal far more than it really does."], "structure": {"cell": {"a": 10.564, "c": 6.458}, "sites": [["Nd", "3a", 0, 0, 0], ["Mn", "9e", 0.5, 0, 0], ["V", "3b", 0, 0, 0.5], ["V", "9d", 0.5, 0, 0.5], ["O", "18f", 0.0159, 0.1595, 0.6809], ["O", "18f", 0.0446, 0.264, 0.0828]], "relaxed_in": "r²SCAN+U (U = 1.7 eV on Mn and 1 eV on V)", "starting_structure": "a calculated one from the Materials Project"}, "values": {"band_gap_eV": 1.6, "gap_type": "direct", "valence_top_at": "zone-boundary point k = (0, 1, 0.5)", "conduction_bottom_at": "zone-boundary point k = (0, 1, 0.5)", "least_direct_gap_eV": 1.6, "sizes_of_the_largest_moments_within_atomic_spheres_μB": {"Mn": 3.57, "V": 1.49}}, "ground_state": {"method": "r²SCAN+U", "program": "our DFT code", "energy_above_hull_meV_per_atom": 30, "band_gap_eV": 0.48, "magnetic_order_without_4f_moments": "ferromagnetic"}, "notes_on_the_results": {"notes": ["Both edges belong to the majority spin.", "The remaining notes are on the crystal's structure and ground state.", "The crystal's relaxation began in space group Im-3 with 20 atoms in the primitive cell, and didn't keep that symmetry."]}, "run_times": {"this_property": ["Our DFT code, HSE06 single point with band energies (20 atoms, 32 k-points, bands at 2 k-points, spin-polarised): 3.8 min on 16 vCPUs (AMD EPYC)."]}}